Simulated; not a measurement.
{"formula": "Sc3Re2Si4", "space_group": "C2/c", "property": "electric field gradients and quadrupole couplings", "method": {"name": "r²SCAN", "program": "dft", "known_error": "In our tests on 74 crystals, 83 quadrupole couplings of various elements lay typically 10% from the measured ones, and within 25% four times in five, though small ones can be far off."}, "notes": ["The gradients are for atoms at rest. Vzz is the tensor's principal value of largest size. A coupling is the size of eQVzz/h, for the isotope's tabulated quadrupole moment Q (Stone, IAEA, INDC(NDS)-0833, 2021). A site's number counts its element's sites in the structure's order. The gradients are calculated with harder PAW data than usual, which can change the gradients at elements other than Re by about a tenth.", "Spin–orbit coupling is left out, which can move the gradients at and beside Re. In our tests it moved some heavy elements' by next to nothing, and Bi's in Bi₂Se₃ by over half."], "caution": "Some of these results are doubtful; see the notes after them.", "values": {"sites": {"Sc1": {"Vzz_1e21_V_per_m2": -2.2, "asymmetry": 0.79, "isotope": "45Sc", "quadrupole_coupling_size_MHz": 11.7, "highest_NQR_line_MHz": 2.34}, "Sc2": {"Vzz_1e21_V_per_m2": 2.77, "asymmetry": 0.69, "isotope": "45Sc", "quadrupole_coupling_size_MHz": 14.7, "highest_NQR_line_MHz": 3.0}, "Sc3": {"Vzz_1e21_V_per_m2": -2.42, "asymmetry": 0.36, "isotope": "45Sc", "quadrupole_coupling_size_MHz": 12.9, "highest_NQR_line_MHz": 2.72}, "Re1": {"Vzz_1e21_V_per_m2": -11.7, "asymmetry": 0.54, "Vzz_axis": "at 47° to its shortest bond (to Si)", "isotope": "187Re", "quadrupole_coupling_size_MHz": 548, "highest_NQR_line_MHz": 157}, "Re2": {"Vzz_1e21_V_per_m2": 20.0, "asymmetry": 0.14, "Vzz_axis": "at 73° to its shortest bond (to Si)", "isotope": "187Re", "quadrupole_coupling_size_MHz": 938, "highest_NQR_line_MHz": 280}, "Si1": {"Vzz_1e21_V_per_m2": -4.92, "asymmetry": 0.47}, "Si2": {"Vzz_1e21_V_per_m2": -3.94, "asymmetry": 0.95}, "Si3": {"Vzz_1e21_V_per_m2": -2.72, "asymmetry": 0.31}, "Si4": {"Vzz_1e21_V_per_m2": -3.38, "asymmetry": 0.53}, "Si5": {"Vzz_1e21_V_per_m2": -2.72, "asymmetry": 0.75}}}, "structure": {"cell": {"a": 19.567, "b": 5.347, "c": 13.677, "beta": 125.41}, "sites": [["Sc", "8f", 0.0827, 0.1143, 0.1597], ["Sc", "8f", 0.1162, 0.136, 0.4535], ["Sc", "8f", 0.1648, 0.3721, 0.8619], ["Re", "8f", 0.0251, 0.3878, 0.9236], ["Re", "8f", 0.2358, 0.0922, 0.7173], ["Si", "4e", 0, 0.3907, 0.25], ["Si", "4e", 0, 0.8575, 0.25], ["Si", "8f", 0.116, 0.388, 0.6255], ["Si", "8f", 0.1741, 0.2758, 0.0725], ["Si", "8f", 0.2284, 0.1193, 0.3905]], "relaxed_in": "r²SCAN", "starting_structure": "a calculated one from the Materials Project"}, "ground_state": {"method": "r²SCAN", "program": "dft", "energy_above_hull_meV_per_atom": 0, "magnetic_order": "none"}, "notes_on_the_results": {"notes": ["By Löwdin's projections, Re1's d orbitals hold 6.31 electrons, and dxy + dx²−y² − (dxz + dyz)/2 − dz² is −0.04, with z along the axis of Vzz; Re2's d orbitals hold 6.23 electrons, and dxy + dx²−y² − (dxz + dyz)/2 − dz² is +0.01, with z along the axis of Vzz. These counts move charge from anions to cations, so they compare only between sites with like neighbours, and to about 0.03 electron. A positive imbalance makes Vzz more positive, but uneven p orbitals, which aren't counted, often outweigh it.", "At Sc1, Sc2, Sc3, Si1, Si2, Si3, Si4 and Si5, a coarser mesh of k-points may change the gradient by up to a quarter, or by 0.04 × 10²¹ V/m² where it is small.", "Where the asymmetry is near 1, Vzz's sign and axis say little."]}, "run_times": {"this_property": ["r²SCAN single point with electric field gradients, 2 runs (36 atoms, 800 eV cutoff): 90 s (108 k-points) and 2.5 min (200 k-points) on 16 vCPUs (AMD EPYC).", "r²SCAN single point (36 atoms, 180 k-points): 63 s on 16 vCPUs (AMD EPYC).", "Together these used 81 vCPU-minutes."]}}